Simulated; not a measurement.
{"formula": "Mg2Al2Se5", "space_group": "P-3m1", "property": "large polarons", "method": {"name": "r²SCAN+rVV10, by Fröhlich's model and Feynman's solution of it, from the band masses, the Born charges and the vibrations at Γ, with the response to a field in r²SCAN", "program": "dft", "known_error": "In our tests on six simple semiconductors and halides, the electrons' coupling lay within 20% of the value that follows from measurements in five (listed by Devreese, arXiv:cond-mat/0004497) and was half of it in CuCl (whose measured phonon we took from memory), and holes, edges of d or f bands and compounds of Pb, Bi or Po weren't tested."}, "notes": ["Spin–orbit coupling is left out. Where the edge is made of the p, d or f levels of Se, it can change a mass severalfold, and the other values change with the mass.", "Masses are in electron masses, at the polar phonons' energy from each band edge, and α is the Fröhlich coupling. The model leaves out short-range forces, which can trap a carrier whatever its α.", "The remaining notes are on the crystal's structure and ground state.", "The gap in r²SCAN+rVV10 is typically 20 to 30% too narrow, by our tests."], "values": {"electron_frohlich_coupling": 0.693, "electron_polaron_binding_meV": 27, "electron_polaron_mass_m_e": 0.24, "hole_frohlich_coupling": null, "hole_polaron_binding_meV": null, "hole_polaron_mass_m_e": null, "mean_longitudinal_polar_phonon_meV": 38}, "structure": {"cell": {"a": 3.873, "c": 16.034}, "sites": [["Mg", "2d", "1/3", "2/3", 0.099], ["Al", "2d", "1/3", "2/3", 0.67], ["Se", "1a", 0, 0, 0], ["Se", "2d", "1/3", "2/3", 0.3956], ["Se", "2d", "1/3", "2/3", 0.8126]], "relaxed_in": "r²SCAN+rVV10", "starting_structure": "a calculated one from the Materials Project"}, "ground_state": {"method": "r²SCAN+rVV10", "program": "dft", "energy_above_hull_meV_per_atom": 17, "magnetic_order": "none"}, "notes_on_the_results": {"notes": ["ε∞ is 5.38 and ε₀ is 9.43, and 1/ε∞ − 1/ε₀, as a mean over directions, is 0.0787. The longitudinal polar modes that screen most lie between 30 and 43 meV.", "Electrons, at Γ: the conductivity mass is 0.21, and α uses ⟨√m⟩² = 0.21. Summed over the polar modes, α is 0.69, and with a mean phonon of 38 meV the length √(ħ/2mω) is 21.6 Å. The polaron is bound by 26.7 meV, and its mass is 0.24.", "Holes, at Γ: their bands are flat in some direction, so they have no mass, and the model doesn't apply."]}, "run_times": {"this_property": ["r²SCAN+rVV10 finite-difference Γ-point phonons with their ground state (9 atoms, 98 k-points): 37 s on 16 vCPUs (AMD EPYC).", "r²SCAN DFPT permittivity and Born charges with their ground state (9 atoms, 98 k-points, 300-point k-mesh for the density and further k-points of its own for the field's response): 29 s on 16 vCPUs (AMD EPYC).", "r²SCAN+rVV10 single point with band energies, 3 runs (9 atoms, 72 k-points): from 7 s (bands at 18 k-points) to 11 s (bands at 56 k-points) on 4 vCPUs (AMD EPYC), summing to 25 s.", "Together these used 19 vCPU-minutes."]}}